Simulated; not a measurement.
{"formula": "VW2Mo", "space_group": "F-43m", "property": "electron–phonon coupling and superconductivity", "method": {"name": "Harmonic phonons and their coupling to the electrons by linear response in r²SCAN, without spin–orbit coupling, and then the isotropic Eliashberg equations, with an assumed μ* of 0.13, the conventional value (arXiv:cond-mat/9604124), which we take at the phonons' root mean square energy", "program": "dft", "known_error": "In our tests on 39 superconductors it gave 0.3 to 5.5 times the measured transition temperature, and typically 1.3 times, on 20 its λ was typically 1.5 times the value inferred from experiment, and a few metals that hardly superconduct, or don't, got transitions of up to 12 K."}, "notes": ["The mesh of phonons stands for a supercell 13 Å wide. The electrons' smearing of 0.4 eV, with which the phonons were calculated, can hide a weak charge-density wave. For the sums over the Fermi surface, the phonons and their coupling were interpolated onto a much denser mesh.", "Spin–orbit coupling is left out, which may matter with W.", "A transition temperature of zero means that none was found down to 0.1 K."], "caution": "Some of these results are doubtful; see the notes after them.", "structure": {"cell": {"a": 6.236}, "sites": [["V", "4a", 0, 0, 0], ["W", "4b", 0.5, 0.5, 0.5], ["W", "4c", 0.25, 0.25, 0.25], ["Mo", "4d", 0.75, 0.75, 0.75]], "relaxed_in": "r²SCAN", "starting_structure": "a calculated one from the Open Quantum Materials Database"}, "values": {"electron_phonon_coupling_lambda": 0.2, "lambda_by_the_element_that_moves": {"V": 0.05, "W": 0.1, "Mo": 0.05}, "three_lowest_branches_share_of_lambda_percent": 27, "most_strongly_coupled_share_of_the_zone_that_gives_half_of_lambda_percent": 35, "superconducting_temperature_K": 0.0, "superconducting_temperature_at_other_mu_star_K": {"0.10": 0, "0.16": 0}, "superconducting_temperature_anisotropic_K": 0.0, "sommerfeld_coefficient_with_phonon_enhancement_mJ_per_K2_per_mol_of_formula_units": 4.7, "states_of_both_spins_at_fermi_level_per_eV_per_atom": 0.42, "plasma_energy_eV": 7.1, "root_mean_square_fermi_speed_1e6_m_per_s": 0.84, "coupling_weighted_logarithmic_mean_phonon_energy_meV": 23, "coupling_weighted_root_mean_square_phonon_energy_meV": 26, "lambda_times_mean_square_phonon_energy_meV2": 130, "phonon_energy_below_which_half_of_lambda_lies_meV": 23, "highest_phonon_energy_meV": 37}, "ground_state": {"method": "r²SCAN", "program": "dft", "energy_above_hull_meV_per_atom": 2, "magnetic_order": "none"}, "notes_on_the_results": {"notes": ["With an eighth of the points on the mesh for the Fermi surface, λ comes out within 1%. The full mesh's density of states is within 3% of the converged one. The phonons' own mesh wasn't refined. The phonons were calculated directly at none of the wavevectors that would double the primitive cell, so an instability there could be missed."]}, "run_times": {"this_property": ["r²SCAN single point (4 atoms, 5×5×5 k-mesh): 3 s on 4 vCPUs (AMD EPYC).", "r²SCAN relaxation, 2 runs (4 atoms, 2 steps): 4 s (9×9×9 k-mesh) and 8 s (15×15×15 k-mesh) on 4 vCPUs (AMD EPYC).", "r²SCAN DFPT electron–phonon coupling with its ground state, Boltzmann resistivity and Eliashberg equations (4 atoms, 9×9×9 k-mesh, 3×3×3 q-mesh, 22×22×22 fine k- and q-mesh): 9.7 min on 16 vCPUs (Intel Xeon).", "Together these used 2.6 vCPU-hours."]}}